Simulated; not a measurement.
{"material": "amorphous SiO₂/largely crystalline HfO₂ with an oxide layer of 50% Al and 50% Ge", "family": "dipole layers between amorphous silica and largely crystalline hafnia", "design": {"dopant": "Ge", "codopant": "Al", "share": 50}, "added_cations_1e14_per_cm2": {"Al": 3.63, "Ge": 3.63}, "method": "Learned potentials made this structure. NEP89 quenched the two films, and PET-MAD relaxed them, and then, with every mass set to 25 u, melted the middle of the stack at 5000 K, held it at 3200 K for 4.5 ps, cooled it to 1400 K in 9 ps and then to 100 K, and relaxed it. r²SCAN at 500 eV (PAW, Γ point, dipole correction) then relaxed it for up to 12 steps, towards 0.12 eV/Å. Atoms tagged 0 stayed where the potentials put them, and those tagged 2 moved as one body. The undoped stacks' and crystalline oxides' values were calculated beforehand in the DFT code, with the same PAW files. A threshold shift is the vacuum step of a blank, which is the same stack with a layer of HfO₂, less this stack's.", "check_against_measurements": "This method missed its check: for six elements, differences between mean shifts were 0.32 V off, where 0.25 was allowed and predicting no change gives 0.44. That supports a large change's direction, and not its size. The other quantities are unchecked. Measured with Al alone, in other stacks: +40 mV for each 10¹⁴/cm² (Suarez-Segovia et al., IEEE Electron Device Letters), and +0.12 V for 0.56 nm of its oxide (Zheng et al., IEEE Transactions on Electron Devices, 2022). No measured shift was compared for Ge.", "limits": "There is no silicon channel, gate metal or fixed charge, and the layer was put at the interface by hand. The potentials have no explicit long-range electrostatics. PET-MAD's energies favour large dipoles more than r²SCAN's do, so it probably exaggerates differences between layers. The slab's free faces can set its gap. The melt's height is fixed by an assumed volume for each oxide, which the added thickness mostly repeats.", "note": "This is one small glass. Its step scatters from glass to glass by 0.6 to 1.2 V, depending on the layer, so only the mean of many is a prediction. A state's shares are as the DFT code divides it among the atoms, and another division would give other shares.", "zero_of_the_shifts": "The blank only adds HfO₂ to HfO₂, which should shift nothing, yet its vacuum step lies 0.26 ± 0.05 V from that of the stack with no layer, for an unknown cause. So the zero of these shifts is unsure by about that much, and those from the blank were mostly more negative than the measured ones.", "threshold_shift_of_all_cells_V": {"mean": 0.237, "standard_error": 0.084, "cells": 124, "mean_from_the_stack_with_no_layer": 0.502}, "r2SCAN": {"vacuum_step_hafnia_less_silica_eV": -1.002, "slab_gap_eV": 4.18, "highest_filled_state_shares": {"O": 0.94, "Si": 0.01, "Hf": 0.02, "Ge": 0.0, "Al": 0.02}, "lowest_empty_state_shares": {"O": 0.42, "Si": 0.01, "Hf": 0.54, "Ge": 0.02, "Al": 0.0}, "threshold_shift_V": -0.288, "largest_force_left_eV_per_angstrom": 0.112, "dopants": {"Al": {"effective_coordination_number": 4.03, "oxygen_bond_angstrom": 1.767, "share_of_its_oxygens_on_Si": 0.25, "share_of_its_oxygens_on_Hf": 0.44}, "Ge": {"effective_coordination_number": 3.91, "oxygen_bond_angstrom": 1.763, "share_of_its_oxygens_on_Si": 0.27, "share_of_its_oxygens_on_Hf": 0.4}}, "Si_O_Si_bridges": 41, "oxygens_on_one_Si": 13, "O_O_bonds": 0}, "structure_from_the_learned_potentials": {"cell_angstrom": [10.5, 10.5, 29.0], "elements": "O Si O Si O O O Si Si Si Si O O O O O O O Si O O O O O O O O Si Si O O O Si Si Si Si O O O O O Si O Si Si O O Si O O O Si Si Si O O Si O O O O O O O O O O Si Si O O Si O O O Hf Hf O O O O Hf Hf O O Hf O O O Hf Hf O Hf O O O O O O Hf Hf Hf O Hf Hf O O O O O O O O O Hf Hf Hf O O O O Hf Hf O O O Hf O O Hf O Hf Hf O Hf O O O O Hf O O O O O Ge O Ge O O O O Ge O O Al O O O Al O Ge Al O O Al", "tags": "0001110010001000011100110010001011000011000011100001111111001111101111101221112211222212211111211122221112111111111222212222221111212121221222221111111111111111111111", "positions_angstrom": [[5.39, 8.342, 5.879], [2.246, 3.444, 5.963], [2.34, 6.485, 7.947], [2.356, 8.793, 11.532], [8.807, 4.85, 10.664], [6.502, 0.003, 16.284], [1.194, 2.421, 5.245], [0.856, 8.887, 6.461], [7.406, 4.455, 10.04], [4.861, 2.137, 6.577], [2.404, 6.354, 6.318], [0.125, 1.775, 7.57], [9.461, 9.614, 10.536], [1.341, 10.381, 6.024], [5.27, 7.155, 8.195], [6.27, 3.005, 6.589], [5.158, 4.375, 8.438], [3.944, 3.336, 10.588], [1.719, 1.124, 11.222], [7.548, 7.125, 12.123], [3.773, 2.955, 5.67], [7.704, 4.504, 8.473], [8.94, 7.149, 19.181], [6.276, 5.44, 10.561], [3.962, 6.274, 5.949], [1.108, 8.76, 8.059], [2.463, 7.789, 10.249], [6.443, 4.4, 7.442], [5.823, 9.786, 6.493], [7.312, 9.922, 5.904], [7.158, 0.376, 10.331], [1.628, 7.661, 5.723], [0.255, 5.216, 13.062], [6.735, 1.651, 11.267], [0.986, 2.712, 8.55], [5.941, 8.342, 9.05], [6.418, 5.698, 6.45], [5.719, 9.681, 8.121], [2.54, 10.267, 10.888], [0.846, 8.675, 12.112], [4.353, 1.982, 8.129], [0.433, 1.247, 6.067], [5.031, 0.62, 6.019], [8.786, 10.09, 6.456], [10.14, 9.761, 12.01], [5.464, 8.029, 10.569], [3.4, 8.634, 12.744], [1.553, 7.498, 8.96], [9.752, 8.802, 6.194], [9.444, 0.815, 5.605], [1.853, 4.984, 5.628], [3.998, 2.764, 12.169], [10.325, 5.243, 10.121], [6.139, 6.79, 11.448], [0.322, 0.744, 11.956], [2.595, 1.973, 12.274], [5.146, 9.781, 16.722], [5.279, 1.697, 12.002], [0.121, 3.906, 9.198], [8.699, 10.322, 8.072], [7.552, 8.39, 9.254], [0.179, 6.599, 9.272], [7.949, 3.886, 14.656], [0.536, 5.652, 11.513], [1.557, 1.866, 9.793], [2.088, 3.343, 7.562], [0.065, 4.021, 15.79], [8.23, 9.847, 9.552], [4.811, 3.072, 9.29], [6.486, 2.905, 10.059], [7.88, 2.182, 12.189], [5.295, 6.881, 6.593], [6.543, 2.264, 18.018], [7.79, 0.449, 23.751], [7.462, 9.199, 21.937], [4.858, 5.757, 19.616], [2.367, 0.731, 18.44], [0.844, 7.469, 20.12], [10.231, 0.454, 23.7], [4.933, 9.205, 21.741], [1.638, 5.421, 13.792], [0.002, 2.043, 16.143], [1.1, 3.949, 22.226], [2.539, 3.948, 23.752], [4.98, 7.454, 23.699], [8.936, 5.699, 23.326], [9.504, 0.077, 16.55], [7.79, 3.949, 23.755], [2.213, 2.199, 21.938], [10.219, 2.354, 19.553], [7.912, 0.608, 17.617], [9.636, 1.642, 14.508], [7.489, 4.027, 18.235], [5.962, 0.295, 20.103], [2.54, 0.448, 23.752], [6.081, 3.926, 20.032], [3.355, 2.08, 19.389], [8.479, 5.38, 16.997], [7.462, 2.2, 21.939], [3.684, 5.698, 23.327], [3.685, 9.198, 23.326], [6.35, 3.95, 22.227], [10.127, 3.772, 12.932], [10.297, 5.67, 19.625], [9.691, 9.156, 19.575], [2.212, 9.199, 21.938], [1.511, 0.593, 16.558], [6.134, 7.478, 20.095], [0.94, 0.688, 19.953], [0.845, 3.952, 20.21], [4.029, 3.825, 13.358], [0.963, 5.533, 18.05], [8.041, 7.696, 15.871], [1.244, 2.712, 17.974], [5.228, 2.07, 19.579], [1.099, 0.449, 22.227], [8.936, 2.2, 23.328], [10.231, 3.954, 23.696], [10.185, 2.206, 21.742], [8.956, 0.647, 19.506], [7.791, 7.449, 23.752], [1.1, 7.449, 22.224], [8.935, 9.199, 23.327], [2.54, 7.448, 23.75], [10.184, 9.208, 21.74], [10.184, 5.708, 21.741], [4.852, 9.028, 19.597], [5.576, 8.466, 17.669], [3.535, 4.61, 18.735], [7.469, 7.356, 17.702], [2.212, 5.698, 21.938], [8.07, 7.916, 13.885], [6.35, 7.449, 22.226], [9.07, 2.449, 17.611], [6.349, 0.448, 22.226], [8.007, 9.224, 18.394], [7.463, 5.698, 21.94], [10.231, 7.454, 23.697], [2.875, 9.501, 19.331], [3.685, 2.198, 23.328], [4.935, 2.205, 21.744], [4.98, 3.953, 23.699], [4.981, 0.451, 23.698], [4.934, 5.708, 21.742], [6.261, 5.685, 18.11], [4.621, 7.726, 13.587], [9.581, 6.125, 14.044], [2.166, 4.31, 17.669], [6.122, 8.456, 14.002], [1.22, 8.544, 15.334], [5.01, 6.394, 12.533], [4.04, 9.276, 15.614], [9.129, 4.919, 15.401], [8.874, 4.105, 19.616], [0.589, 8.988, 18.131], [0.476, 9.63, 16.474], [3.604, 7.285, 19.789], [3.691, 6.755, 14.807], [2.878, 4.195, 16.085], [8.831, 2.797, 13.521], [2.793, 7.384, 17.385], [2.789, 7.991, 15.808], [3.088, 4.849, 14.481], [4.424, 0.235, 17.858], [9.107, 9.437, 13.2], [2.114, 7.926, 18.914]]}, "structure_after_r2SCAN": {"cell_angstrom": [10.5, 10.5, 29.0], "elements": "O Si O Si O O O Si Si Si Si O O O O O O O Si O O O O O O O O Si Si O O O Si Si Si Si O O O O O Si O Si Si O O Si O O O Si Si Si O O Si O O O O O O O O O O Si Si O O Si O O O Hf Hf O O O O Hf Hf O O Hf O O O Hf Hf O Hf O O O O O O Hf Hf Hf O Hf Hf O O O O O O O O O Hf Hf Hf O O O O Hf Hf O O O Hf O O Hf O Hf Hf O Hf O O O O Hf O O O O O Ge O Ge O O O O Ge O O Al O O O Al O Ge Al O O Al", "tags": "0001110010001000011100110010001011000011000011100001111111001111101111101221112211222212211111211122221112111111111222212222221111212121221222221111111111111111111111", "positions_angstrom": [[5.39, 8.342, 5.879], [2.246, 3.444, 5.963], [2.34, 6.485, 7.947], [2.42, 8.745, 11.522], [8.822, 4.828, 10.662], [6.609, -0.354, 16.141], [1.194, 2.421, 5.245], [0.856, 8.887, 6.461], [7.425, 4.425, 10.039], [4.861, 2.137, 6.577], [2.404, 6.354, 6.318], [0.125, 1.775, 7.57], [9.492, 9.508, 10.506], [1.341, 10.381, 6.024], [5.27, 7.155, 8.195], [6.27, 3.005, 6.589], [5.158, 4.375, 8.438], [3.964, 3.289, 10.576], [1.735, 1.071, 11.195], [7.61, 7.005, 12.076], [3.773, 2.955, 5.67], [7.704, 4.504, 8.473], [9.039, 6.818, 19.11], [6.278, 5.396, 10.534], [3.962, 6.274, 5.949], [1.108, 8.76, 8.059], [2.51, 7.769, 10.218], [6.443, 4.4, 7.442], [5.823, 9.786, 6.493], [7.312, 9.922, 5.904], [7.193, 0.298, 10.295], [1.628, 7.661, 5.723], [0.351, 5.025, 13.018], [6.756, 1.58, 11.195], [0.986, 2.712, 8.55], [5.941, 8.342, 9.05], [6.418, 5.698, 6.45], [5.719, 9.681, 8.121], [2.596, 10.229, 10.888], [0.908, 8.61, 12.085], [4.353, 1.982, 8.129], [0.433, 1.247, 6.067], [5.031, 0.62, 6.019], [8.786, 10.09, 6.456], [10.177, 9.66, 11.979], [5.517, 8.019, 10.58], [3.449, 8.545, 12.739], [1.553, 7.498, 8.96], [9.752, 8.802, 6.194], [9.444, 0.815, 5.605], [1.853, 4.984, 5.628], [4.046, 2.646, 12.12], [10.338, 5.234, 10.125], [6.168, 6.744, 11.429], [0.339, 0.654, 11.907], [2.611, 1.919, 12.255], [5.258, 9.409, 16.554], [5.288, 1.551, 11.89], [0.121, 3.906, 9.198], [8.699, 10.322, 8.072], [7.562, 8.342, 9.191], [0.181, 6.606, 9.294], [8.036, 3.742, 14.589], [0.59, 5.584, 11.505], [1.56, 1.842, 9.781], [2.088, 3.343, 7.562], [0.165, 3.711, 15.667], [8.264, 9.775, 9.53], [4.834, 3.06, 9.279], [6.497, 2.861, 10.016], [7.89, 2.154, 12.098], [5.295, 6.881, 6.593], [6.662, 1.898, 17.876], [7.926, 0.074, 23.597], [7.598, 8.824, 21.784], [4.968, 5.398, 19.474], [2.491, 0.39, 18.264], [0.97, 7.092, 19.972], [10.366, 0.079, 23.546], [5.069, 8.831, 21.588], [1.753, 5.134, 13.73], [0.087, 1.732, 15.978], [1.235, 3.574, 22.073], [2.675, 3.573, 23.599], [5.116, 7.079, 23.546], [9.071, 5.324, 23.173], [9.591, -0.254, 16.365], [7.926, 3.574, 23.601], [2.348, 1.824, 21.785], [10.349, 1.996, 19.411], [8.019, 0.251, 17.476], [9.618, 1.428, 14.38], [7.61, 3.66, 18.103], [6.088, -0.069, 19.932], [2.676, 0.073, 23.599], [6.209, 3.566, 19.881], [3.495, 1.736, 19.201], [8.671, 5.085, 16.988], [7.598, 1.826, 21.786], [3.82, 5.324, 23.174], [3.821, 8.823, 23.173], [6.485, 3.576, 22.074], [10.206, 3.593, 12.808], [10.391, 5.309, 19.47], [9.791, 8.799, 19.448], [2.348, 8.824, 21.784], [1.599, 0.25, 16.393], [6.275, 7.115, 19.911], [1.085, 0.352, 19.801], [0.966, 3.594, 20.052], [4.209, 3.667, 13.322], [1.03, 5.168, 17.889], [8.103, 7.337, 15.787], [1.364, 2.363, 17.811], [5.354, 1.717, 19.44], [1.234, 0.074, 22.073], [9.072, 1.825, 23.174], [10.366, 3.58, 23.543], [10.32, 1.832, 21.589], [9.084, 0.289, 19.357], [7.926, 7.074, 23.598], [1.235, 7.075, 22.071], [9.071, 8.824, 23.173], [2.675, 7.073, 23.597], [10.319, 8.834, 21.587], [10.319, 5.333, 21.588], [4.977, 8.673, 19.455], [5.667, 8.101, 17.508], [3.602, 4.29, 18.642], [7.557, 6.989, 17.634], [2.348, 5.323, 21.784], [8.143, 7.746, 13.841], [6.485, 7.074, 22.073], [9.181, 2.102, 17.471], [6.484, 0.074, 22.072], [8.109, 8.878, 18.257], [7.598, 5.324, 21.787], [10.366, 7.08, 23.544], [3.01, 9.178, 19.205], [3.82, 1.824, 23.175], [5.07, 1.83, 21.59], [5.116, 3.578, 23.546], [5.116, 0.076, 23.545], [5.069, 5.333, 21.589], [6.356, 5.302, 17.958], [4.667, 7.646, 13.614], [9.72, 5.914, 14.016], [2.264, 3.973, 17.545], [6.221, 8.311, 13.968], [1.277, 8.185, 15.234], [5.044, 6.348, 12.503], [4.132, 8.883, 15.44], [9.267, 4.703, 15.353], [8.983, 3.728, 19.498], [0.694, 8.674, 18.01], [0.552, 9.302, 16.354], [3.739, 6.955, 19.683], [3.773, 6.478, 14.722], [3.028, 3.902, 15.99], [8.89, 2.664, 13.43], [2.877, 7.036, 17.305], [2.826, 7.632, 15.734], [3.222, 4.634, 14.423], [4.494, -0.133, 17.639], [9.158, 9.292, 13.164], [2.244, 7.608, 18.834]]}, "run_times": ["melt and quench of 2 cells with the learned potential PET-MAD, 64 runs (166 atoms): 2,075 to 5,449 s each on 4 vCPUs (AMD EPYC, Intel Xeon).", "r²SCAN relaxation, 128 runs (166 atoms): 101 to 726 s each on 16 vCPUs (AMD EPYC, Intel Xeon).", "HSE06 single point, 4 runs (166 atoms): 355 to 490 s each on 16 vCPUs (AMD EPYC)."]}